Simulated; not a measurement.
{"formula": "CaScAuSn", "space_group": "F-43m", "property": "orbital make-up of the electronic states", "method": {"name": "r²SCAN, with Löwdin's projections of the states", "program": "our DFT code", "known_error": "In our tests on 61 crystals, our DFT code and VASP agreed within 0.05 eV on a centre and 1 point on a share nine times in ten, but another choice of orbitals often changes a share by 10 to 60% of itself, and typically moves a centre by 0.1 eV, or by 0.3 for an early metal's d and 0.7 for a metal's p."}, "notes": ["Our DFT code projects the states on free atoms' orbitals, made orthogonal by Löwdin's method, and our own script averages over energy, so counts and shares are approximate.", "A shell's centre is the mean energy of the middle 80% of its filled states, over all its element's atoms, and its marks are the means around their 10% and 90% points. Its count includes its share of the bonds, so a formally empty shell has one too.", "Energies are from the Fermi level, and states are counted down to −12 eV, or −17 for Sc 3d, Sn 5s and Sn 5p. A shell may have gaps between its marks, so its centre is a mean and needn't be a level. Weight in a distant band can pull a mark far out, and the centre too.", "Densities of states are of both spins, and are converged to about 5%, except beside narrow peaks and in dips. Those at the Fermi level are averaged over about 0.1 eV, so beside a steep edge they take in its tail.", "The rest of the states lies in shells that aren't named, such as most elements' outer s, or in no orbital, as between the atoms. Most metals' empty p shells aren't projected on, so their neighbours' counts and shares take in part of that weight.", "The empty d shell of Ca is projected on for the shares, and not for the counts.", "The d shells of Ca and Sc are wide enough to take in part of the neighbours' states, so their weight in the filled states and at the Fermi level can be too high.", "These states are calculated without spin–orbit coupling, which would split Au 5d and Sn 5p."], "values": {"filled_shells": {"Sc 3d": {"electrons_per_atom": 1.8, "centre_eV": -2.21, "lower_mark_eV": -5.5, "upper_mark_eV": -0.5}, "Au 5d": {"electrons_per_atom": 9.7, "centre_eV": -4.87, "lower_mark_eV": -5.2, "upper_mark_eV": -4.2}, "Sn 5s": {"electrons_per_atom": 1.6, "centre_eV": -7.75, "lower_mark_eV": -8.6, "upper_mark_eV": -4.1}, "Sn 5p": {"electrons_per_atom": 3.7, "centre_eV": -2.45, "lower_mark_eV": -5.2, "upper_mark_eV": -1.0}}, "states_at_the_fermi_level_per_eV_per_atom": 0.46, "mean_states_per_eV_per_atom_in_ranges_from_the_fermi_level": {"−1.5 to 0 eV": 0.39, "−0.3 to 0 eV": 0.23, "0 to 0.3 eV": 0.61, "0 to 1.5 eV": 1.22}, "shares_at_the_fermi_level_percent": {"Sc 3d": 48, "Ca 3d": 21, "Sn 5p": 8, "Au 5d": 3, "Sn 5s": 1, "the rest": 18}, "states_at_the_fermi_level_per_eV_per_atom_of_its_element": {"Ca 3d": 0.39, "Sc 3d": 0.89, "Au 5d": 0.046, "Sn 5s": 0.022, "Sn 5p": 0.15}}, "structure": {"cell": {"a": 7.186}, "sites": [["Ca", "4a", 0, 0, 0], ["Sc", "4b", 0.5, 0.5, 0.5], ["Au", "4c", 0.25, 0.25, 0.25], ["Sn", "4d", 0.75, 0.75, 0.75]], "relaxed_in": "r²SCAN", "starting_structure": "a calculated one from the Alexandria database"}, "ground_state": {"method": "r²SCAN", "program": "our DFT code", "energy_above_hull_meV_per_atom": 120, "magnetic_order": "none"}, "notes_on_the_results": {"notes": ["Within 1.5 eV of the Fermi level the density of states, per eV and atom and averaged over about 0.1 eV, is highest (2.13) at +0.60 eV. It stays above half of that from +0.43 to +0.88 eV. Within 1.5 eV of the Fermi level it is lowest (0.15) at −0.30 eV."]}, "run_times": {"this_property": ["Our DFT code, r²SCAN single point with density of states, 2 runs (4 atoms, 9×9×9 k-mesh, 16×16×16 k-mesh for the density of states): 12 to 13 s each on 4 vCPUs (AMD EPYC).", "Of these, the runs added for the analysis of the shells (methods run: r²SCAN) used 48 vCPU-seconds.", "Of these, the runs added for the analysis of the Fermi level (methods run: r²SCAN) used 52 vCPU-seconds.", "A calculation may also rest on runs that weren't added for it."]}}